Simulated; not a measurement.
{"material": "amorphous Sb₃₈Te₄₆Se₁₆", "family": "selector and phase-change alloys", "design": {"base": "Te", "second": "Sb", "second_percent": 38, "third": "Se", "third_percent": 16, "fourth": null, "fourth_percent": 0}, "nominal_atomic_percent": {"Sb": 38.0, "Se": 16.0, "Te": 46.0}, "method": "A learned potential (a NEP) cooled 6 melts of about 100 atoms (starting temperature 1200 K) at 0.7 to 2.1 K/ps, under 0.3 GPa, and another, PET-MAD, annealed them. r²SCAN+rVV10 then relaxed each glass's atoms and volume at 0 K. The melts were cooled under a load, which was chosen to bring six trial glasses near their measured densities. So fast a quench leaves more disorder than a real glass has, and the composition may really crystallise or unmix. VASP then calculated the cells in r²SCAN+rVV10 at one k-point, without spin. A cell counts as relaxed if no force is over 0.15 eV/Å. A learned potential proposes how the ions follow a strain or a field, and directions in which it slides are pinned. That can leave one cell's modulus a fifth too high. The moduli are Voigt's averages, an upper bound. Neighbours are counted within 0.4 Å of the sum of their covalent radii but not across four-membered rings, and their means are over the atoms. The mean bond length averages each kind of bond's median. The formation energy is from the elements' crystals and molecules, whose runs had their own cutoff and k-meshes, with no correction. The electrons' responses are plain r²SCAN's. The spectrum is of independent electrons on a finer mesh, with the empty bands raised by HSE06's shift. Tauc's line is fitted where α is 100,000 to 400,000 per cm. The index is at 1550 nm, from that spectrum alone. The index leaves out the defects' absorption, below the Tauc gap or under 0.25 eV in r²SCAN. A nearly gapless cell's index can be a fifth from the others'.", "check_against_measurements": {"summary": "Against measurements on chalcogenide films and glasses, this method's mean error, and its root-mean-square error in a change, were: density 3% low and 4% (32 cases, and 1 with no value); Young's modulus 14% low and 20% (32 cases); index 7% high and 11% (18 cases); dielectric constant κ 4% high and 24% (8 cases, and 2 with no value); Tauc gap 22% low and 29% (27 cases). Over amorphous materials of all sorts, they were 1% high and 2% for 50 bond lengths, and 1% high and 13% for 53 coordination numbers. Between like materials the Tauc gap did no better than predicting no change. There were too few cases to judge dielectric constant κ. No formation energy or thermal conductivity was compared.", "properties": {"density": {"bar": "met", "least_change_taken_as_resolved": "10%"}, "Young's modulus": {"bar": "missed, with an error in a change of 20%, against a bar of 13% and 44% for predicting no change", "least_change_taken_as_resolved": "22%"}, "refractive index": {"bar": "missed, with an error in a change of 11%, against a bar of 3.5% and 22% for predicting no change", "least_change_taken_as_resolved": "13%"}, "mean bond length": {"bar": "missed, with an error in a change of 2.7% among films, against a bar of 2% and 22% for predicting no change", "least_change_taken_as_resolved": "4%"}, "mean coordination number": {"bar": "missed, with an error in a change of 13% (15% among films), against a bar of 10% and 69% for predicting no change", "least_change_taken_as_resolved": "17%"}}, "failed": {"Tauc gap, between like materials": "an error in a change of 29%, against a bar of 9% and 24% for predicting no change"}}, "remarks": ["Tauc's line is fitted to the cells' mean r²SCAN spectrum of independent electrons, raised by that much, where α is 100,000 to 400,000 cm⁻¹."], "density_g_per_cm3": {"mean": 5.684, "standard_error": 0.026, "cells": 6}, "youngs_modulus_gpa": {"mean": 19.088, "standard_error": 0.728, "cells": 6}, "refractive_index": {"mean": 4.602, "standard_error": 0.074, "cells": 4}, "tauc_gap_ev": {"mean": 0.816, "standard_error": 0.035, "cells": 4}, "mean_coordination": {"mean": 2.633, "standard_error": 0.04, "cells": 6}, "mean_bond_length_angstrom": {"mean": 2.833, "standard_error": 0.008, "cells": 6}, "formation_energy_ev_per_atom": {"mean": -0.049, "standard_error": 0.005, "cells": 6}, "reuss_lower_bound_on_youngs_modulus_gpa": 16.818, "neighbours": {"Sb": {"Sb": {"number": 0.096, "median_distance_angstrom": 3.002}, "Se": {"number": 0.917, "median_distance_angstrom": 2.664}, "Te": {"number": 2.32, "median_distance_angstrom": 2.898}}, "Se": {"Sb": {"number": 2.177, "median_distance_angstrom": 2.664}, "Te": {"number": 0.021, "median_distance_angstrom": 2.541}}, "Te": {"Sb": {"number": 1.917, "median_distance_angstrom": 2.898}, "Te": {"number": 0.283, "median_distance_angstrom": 2.819}}}, "spectrum": {"note": "Near and below the gap it includes the defect states that so fast a quench leaves.", "photon_energy_ev": [0.3, 0.8, 1.3, 1.8, 2.3, 2.8, 3.3, 3.8], "epsilon_2": [0.0, 2.359, 7.997, 16.704, 22.217, 21.547, 18.022, 14.064]}, "notes_on_the_results": {"remarks": ["5 of the 6 melts showed Bragg peaks at first, and ended amorphous only when cooled again, faster.", "Cell 1 gave no response to a field. Its gap in r²SCAN is under 0.25 eV, which is too narrow for a finite field.", "Cell 2 gave no response to a field. The electrons didn't reach self-consistency.", "Cell 3 gave no response to a field. Its gap in r²SCAN is under 0.25 eV, which is too narrow for a finite field.", "Cell 4 gave no response to a field. The electrons didn't reach self-consistency.", "HSE06's highest filled and lowest empty levels at Γ, which may be a defect's, lie 0.23, 0.91, 0.39, 0.98 eV apart in the cells. It puts the six levels on each side of the gap 0.27 eV further apart, on average, than r²SCAN does.", "The cells' own indices are 4.608, 4.570, 4.789, 4.432, and those cells' mean density is 5.695 g/cm³."]}, "run_times": ["melt and quench on a learned NEP in LAMMPS, and an anneal on PET-MAD-S 1.6, 6 runs (100 atoms): 879 to 1,259 s each on 4 vCPUs (AMD EPYC).", "r²SCAN+rVV10 relaxation in VASP, 6 runs (100 atoms): 796 to 2,140 s each on 16 vCPUs (AMD EPYC, Intel Xeon).", "a step, with no result, 4 runs: 72 to 13,770 s each on 16 vCPUs (AMD EPYC, Intel Xeon).", "r²SCAN+rVV10 elastic constants in VASP, 6 runs (100 atoms): 845 to 1,363 s each on 16 vCPUs (AMD EPYC, Intel Xeon).", "HSE06 levels in VASP, 4 runs (100 atoms): 188 to 327 s each on 16 vCPUs (AMD EPYC, Intel Xeon).", "r²SCAN optical spectrum in VASP, 4 runs (100 atoms): 685 to 958 s each on 16 vCPUs (AMD EPYC, Intel Xeon)."]}